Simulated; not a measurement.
{"formula": "Ca4Bi6O13", "space_group": "Amm2", "property": "orbital make-up of the electronic states", "method": {"name": "r²SCAN, with Löwdin's projections of the states", "program": "our DFT code", "known_error": "In our tests on 61 crystals, our DFT code and VASP agreed within 0.05 eV on a centre and 1 point on a share nine times in ten, but another choice of orbitals often changes a share by 10 to 60% of itself, and typically moves a centre by 0.1 eV, or by 0.3 for an early metal's d and 0.7 for a metal's p."}, "notes": ["Our DFT code projects the states on free atoms' orbitals, made orthogonal by Löwdin's method, and our own script averages over energy, so counts and shares are approximate.", "A shell's centre is the mean energy of the middle 80% of its filled states, over all its element's atoms, and its marks are the means around their 10% and 90% points. Its count includes its share of the bonds, so a formally empty shell has one too.", "What a shell has below the lowest energy that is counted, as in the 2s bands of N, O and F, is left out, so its count can be short.", "Energies are from the valence-band top, and states are counted down to −12 eV, or −17 for Bi 6s. A shell may have gaps between its marks, so its centre is a mean and needn't be a level. Weight in a distant band can pull a mark far out, and the centre too.", "The shares of the highest filled and the lowest empty state are means over any states that are degenerate with them. Those within 0.3 eV can differ, since a flatter band nearby can outweigh that state.", "The rest of the states lies in shells that aren't named, such as most elements' outer s, or in no orbital, as between the atoms. Most metals' empty p shells aren't projected on, so their neighbours' counts and shares take in part of that weight.", "The empty d shell of Ca is projected on for the shares, and not for the counts.", "The d shell of Ca is wide enough to take in part of the neighbours' states, so its weight in the filled states can be too high.", "These states are calculated without spin–orbit coupling, which would split Bi 6p.", "The remaining notes are on the crystal's structure and ground state.", "With spin–orbit coupling a gap in r²SCAN is usually too narrow, so it needn't be nearer the real one than the gap without."], "structure": {"cell": {"a": 7.229, "b": 17.476, "c": 5.935}, "sites": [["Ca", "8f", 0.2469, 0.2147, 0], ["Bi", "4c", 0.2722, 0, 0.0705], ["Bi", "4d", 0, 0.1118, 0.5495], ["Bi", "4e", 0.5, 0.1137, 0.5578], ["O", "2a", 0, 0, 0.1677], ["O", "4d", 0, 0.217, 0.7157], ["O", "4e", 0.5, 0.2203, 0.7059], ["O", "8f", 0.2432, 0.1536, 0.3559], ["O", "8f", 0.267, 0.0895, 0.84]], "relaxed_in": "r²SCAN", "starting_structure": "a calculated one from the Alexandria database"}, "values": {"filled_shells": {"Bi 6s": {"electrons_per_atom": 1.6, "centre_eV": -8.27, "lower_mark_eV": -10.2, "upper_mark_eV": -1.1}, "Bi 6p": {"electrons_per_atom": 1.5, "centre_eV": -3.4, "lower_mark_eV": -5.2, "upper_mark_eV": -1.1}, "O 2p": {"electrons_per_atom": 5.1, "centre_eV": -2.23, "lower_mark_eV": -4.6, "upper_mark_eV": -0.8}}, "shares_within_0.3_eV_of_the_valence_band_top_percent": {"O 2p": 73, "Bi 6s": 15, "Bi 6p": 9, "Ca 3d": 2, "the rest": 2}, "shares_within_0.3_eV_of_the_conduction_band_bottom_percent": {"Bi 6p": 61, "O 2p": 17, "Bi 6s": 6, "Ca 3d": 1, "the rest": 15}, "shares_of_the_highest_filled_state_percent": {"O 2p": 80, "Bi 6s": 11, "Bi 6p": 5, "Ca 3d": 1, "the rest": 3}, "shares_of_the_lowest_empty_state_percent": {"Bi 6p": 62, "O 2p": 15, "Bi 6s": 6, "Ca 3d": 1, "the rest": 15}}, "ground_state": {"method": "r²SCAN", "program": "our DFT code", "energy_above_hull_meV_per_atom": 4, "magnetic_order": "none"}, "notes_on_the_results": {"notes": ["The remaining notes are on the crystal's structure and ground state.", "Without spin–orbit coupling, a wide gap in r²SCAN of an oxide of Bi is typically within about 10% of the measured edge of absorption."]}, "run_times": {"this_property": ["Our DFT code, r²SCAN single point with density of states, 2 runs (23 atoms, 100 k-points, 800-point k-mesh for the density of states): 88 to 99 s each on 16 vCPUs (AMD EPYC).", "Of these, the runs added for the analysis of the shells (methods run: r²SCAN) used 23 vCPU-minutes.", "Of these, the runs added for the analysis of the band edges (methods run: r²SCAN) used 26 vCPU-minutes.", "A calculation may also rest on runs that weren't added for it."]}}